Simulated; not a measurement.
{"formula": "Ti3CoZn2", "space_group": "P4/mmm", "property": "optical response and colour of a metal", "method": {"name": "r²SCAN", "program": "dft", "known_error": "In our tests on 21 metals, its reflectance near 633 nm missed the measured one by 4 percentage points in the median, but by 19 to 28 in copper, TiN and AuAl₂, and in an earlier test by 38 in VN."}, "notes": ["The spectrum is that of independent particles, without local fields or spin–orbit coupling. The free electrons' damping isn't calculated, but taken as 0.1 eV. The transitions between bands are smeared by 0.1 eV, and their lifetimes, which would smooth peaks and dips, are left out.", "A reflectance is a flat surface's at normal incidence, and the colour is that of its mirror reflection in daylight. They and ε are means over polarisations. The film is free-standing and has that mean ε, and the sunlight is AM1.5G. The sphere is far smaller than the wavelength, and a value for a range is a mean over photon energy.", "These are the figures of the magnetic order that is given, and can change much with that order. The plasma energy and colour can be far off if the moments are false.", "The lowest plasmon is taken as the first energy at which ε₁ rises through zero with an ε₂ under 2, or under 5 if that zero is sharp. The strongest peak of energy loss can lie far higher. Over 8 eV ε₁ often grazes zero, so the plasmon can be many eV wide, and another zero could have counted. Its energy hasn't been tested against measurement.", "The remaining notes are on the crystal's structure and ground state.", "r²SCAN puts the magnetic metals Cr, Fe and Co too low in energy beside many of their compounds, so one that has been made can seem unstable, most of all where that element is among its competing phases.", "r²SCAN can give a metal moments that are too large, or that the real one lacks, and can choose the wrong order."], "structure": {"cell": {"a": 3.042, "c": 9.567}, "sites": [["Ti", "1a", 0, 0, 0], ["Ti", "2g", 0, 0, 0.3485], ["Co", "1d", 0.5, 0.5, 0.5], ["Zn", "2h", 0.5, 0.5, 0.1763]], "relaxed_in": "r²SCAN", "starting_structure": "a calculated one from the Alexandria database"}, "values": {"unscreened_plasma_energy_of_free_electrons_eV": 2.51, "least_unscreened_plasma_energy_over_polarisations_eV": 2.17, "polarisation_of_plasmon_and_onset": "across c", "lowest_plasmon_eV": 15.05, "interband_onset_eV": null, "reflectance_percent": {"450 nm": 51, "550 nm": 50, "633 nm": 50, "650 nm": 50}, "permittivity_at_633_nm": {"ε1": 6.1, "ε2": 20}, "interband_ε2": {"0.5 eV": 27, "0.75 eV": 30, "1 eV": 33, "1.25 eV": 29, "1.5 eV": 23, "2 eV": 20, "3 eV": 17, "5 eV": 6.8}, "colour_CIELAB": {"L*": 76, "a*": 0, "b*": -1, "C*": 1}, "sunlight_absorbed_by_an_opaque_piece_percent": 47, "daylight_through_a_10_nm_film_percent": 22, "width_of_hyperbolic_range_eV": 0.0, "absorption_of_a_small_sphere_in_water_um2_per_um3": {"400 to 700 nm": 12, "700 to 1350 nm": 4.7}, "mean_interband_ε2_from_800_to_2500_nm": 29}, "ground_state": {"method": "r²SCAN", "program": "dft", "energy_above_hull_meV_per_atom": 30, "magnetic_order": "ferrimagnetic"}, "notes_on_the_results": {"notes": ["The free electrons' plasma energy is 2.51 eV (2.7 across c and 2.2 along c). The plasmon is given for light polarised across c, where the crystal conducts best. That polarisation's ε₁ first rises through zero at 0.48 eV, but with an ε₂ of 38 that is too damped to count as a plasmon. The lowest zero that is sharp, or has little loss, is the plasmon at 15.05 eV.", "Up to 8 eV, the mean ε₂ of the transitions between bands has local peaks of 8.8 at 5.5 eV and 9.8 at 6.9 eV. For light polarised across c, the ε₂ of the transitions between bands is already over 1 at 0.3 eV, the lowest energy that is looked at, so no onset is given. A clear window, in which it stays under 1 just above the plasmon, is looked for only where the plasmon lies under 5 eV.", "Between 0.5 and 5 eV, a small sphere of it in water absorbs with its most prominent peak at 4.77 eV, where its cross-section for each volume is 68 μm² per μm³ and ε is −1.0 + 6.0i. The sphere's plasmon needs ε₁ near −3.5 and a small ε₂.", "From 5.05 eV to 5.57 eV, ε₁ is negative for one polarisation and positive for another, and that is the widest of several such stretches. But to count as hyperbolic it has to be larger in size than ε₂ in both, and no such range is 0.05 eV wide. Within that stretch it comes nearest at 5.43 eV, where ε is 1.3 + 8.7i across c and −1.3 + 8.3i along c."]}, "run_times": {"this_property": ["r²SCAN single point with independent-particle optics (6 atoms, 972 k-points, 88 bands, k·p interpolation between the k-points, spin-polarised): 2.1 min on 4 vCPUs (AMD EPYC)."]}}